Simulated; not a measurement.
{"formula": "HgSe", "space_group": "F-43m", "property": "the elastic constants, and the bulk, shear and Young's moduli, in HSE06+D3", "method": {"name": "small strains in HSE06, starting from the crystal as relaxed in HSE06+D3", "program": "dft", "run_in": "HSE06+D3", "as_run": ["The DFT code strained the relaxed crystal in HSE06+D3. Its stresses are corrected for a coarse k-mesh by runs of r²SCAN+rVV10. r²SCAN has next to no gap there, so that correction is rough."], "in_general": "The crystal is relaxed in HSE06, with D3 dispersion if its ground state is in HSE06+D3 or has layers, chains or molecules, and strained slightly along each independent direction, in its magnetic order. Each cell's atoms are relaxed on a coarse k-mesh, and r²SCAN's change of stress on a fine one corrects for that, except in magnetic, correlated or nearly gapless insulators. The moduli are Hill's means at 0 K. The DFT code relaxes the crystal and each strained cell's atoms, and gives the stresses. Our own scripts combine them and fit the constants."}, "caution": "Some of these results are doubtful; see the notes after them.", "values": {"bulk_modulus_in_HSE06+D3_in_GPa": 58, "shear_modulus_in_HSE06+D3_in_GPa": 15, "Young's_modulus_in_HSE06+D3_in_GPa": 41}, "structure": {"cell": {"a": 6.087}, "sites": [["Hg", "4a", 0, 0, 0], ["Se", "4c", 0.25, 0.25, 0.25]], "relaxed_in": "HSE06+D3", "starting_structure": "a measured one from the Crystallography Open Database"}, "notes_on_the_results": {"notes": ["The DFT code strained the relaxed crystal in HSE06+D3. Its stresses are corrected for a coarse k-mesh by runs of r²SCAN+rVV10. r²SCAN has next to no gap there, so that correction is rough.", "Elastic constants in GPa (atoms relaxed under strains of about 2%): C₁₁ = 68.1, C₁₂ = 52.7, C₄₄ = 22.9.", "A polycrystal, by Hill's mean: bulk modulus 57.8 GPa, shear modulus 14.8 GPa, Young's modulus 40.9 GPa, Poisson's ratio 0.38.", "With 1,000 k-points on the coarse mesh in place of 729, the bulk and shear moduli are 57.8 and 14.8 GPa, and single strains' stiffnesses move by up to 1%.", "Held at the hybrid's lattice and not its own, and with its atoms relaxed, r²SCAN+rVV10 gives a bulk modulus of 61.2 GPa and a shear modulus of 11.1 GPa."], "on_the_method": {"caveats": ["With 1,000 k-points on the coarse mesh in place of 729, the bulk and shear moduli are 57.8 and 14.8 GPa, and single strains' stiffnesses move by up to 1%."]}}, "run_times": {"this_calculation": ["r²SCAN+rVV10 relaxation in a fixed cell for the elastic constants (2 atoms, 19×19×19 k-mesh, 1 step): 13 s on 4 vCPUs (Intel Xeon).", "r²SCAN+rVV10 relaxation in a fixed cell for the elastic constants, 2 runs (2 atoms, 19×19×19 k-mesh, 3 steps): 36 to 42 s each on 16 vCPUs (Intel Xeon).", "HSE06+D3 relaxation in a fixed cell for the elastic constants, 2 runs (2 atoms, 9×9×9 k-mesh, 4 steps): 2.4 to 2.9 min each on 16 vCPUs (Intel Xeon).", "r²SCAN+rVV10 single point for the elastic constants, 6 runs (2 atoms): from 6 s (9×9×9 k-mesh) to 29 s (19×19×19 k-mesh) on 4 vCPUs, summing to 1.8 min.", "HSE06+D3 single point for the elastic constants, 2 runs (2 atoms, 10×10×10 k-mesh): 47 to 66 s each on 16 vCPUs (AMD EPYC).", "Together these used 2.4 vCPU-hours."]}}